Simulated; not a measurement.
{"formula": "GaGeTe", "space_group": "R-3m", "property": "spin–orbit splittings at the band edges", "method": {"name": "r²SCAN with spin–orbit coupling", "program": "dft", "known_error": "In our tests on 11 semiconductors with no atom heavier than tellurium, r²SCAN's split-off energies were typically 5% under the measured ones (in Carrier and Wei, arXiv:cond-mat/0403409), while its gaps are usually too narrow, and its spin splittings have had only one test against measurement (Sakano et al., arXiv:1205.3005)."}, "notes": ["The bands, and so the gap, were made self-consistent with spin–orbit coupling, with no atom moved.", "The crystal has an inversion, which with time reversal keeps every level twofold, so no band's spins are split.", "Coordinates of k are in the reciprocal axes of the conventional cell.", "The remaining notes are on the crystal's structure and ground state.", "Without spin–orbit coupling, a narrow gap in r²SCAN+rVV10 of a compound of Sb, Te, Hg or Tl can be too wide as well as too narrow."], "structure": {"cell": {"a": 4.05, "c": 35.077}, "sites": [["Ga", "6c", 0, 0, 0.2472], ["Ge", "6c", 0, 0, 0.178], ["Te", "6c", 0, 0, 0.3835]], "relaxed_in": "r²SCAN+rVV10", "starting_structure": "a calculated one from the Materials Project"}, "values": {"r²SCAN_gap_without_the_coupling_eV": 0.55, "r²SCAN_gap_with_the_coupling_eV": 0.48, "valence_top_at": "zone-boundary point k = (0, 0, 1.5)", "conduction_bottom_at": "zone-boundary point k = (0, 0, 1.5)", "valence_spin_splitting_meV": 0, "valence_spin_splitting_coefficient_α_eV_Å": 0, "conduction_spin_splitting_meV": 0, "conduction_spin_splitting_coefficient_α_eV_Å": 0}, "ground_state": {"method": "r²SCAN+rVV10", "program": "dft", "energy_above_hull_meV_per_atom": 0, "magnetic_order": "none"}, "notes_on_the_results": {"notes": ["Without the coupling, the valence edge at the zone-boundary point k = (0, 0, 1.5) has three levels within 764 meV. With it, the second pair of levels there lies 684 meV lower than the first, and the third 1.01 eV lower. The closest fit to one threefold level has a split-off energy of 439 meV. That doesn't count as a value, since levels so far apart may be unrelated, and fit by chance.", "Without the coupling, the conduction edge isn't a threefold level that lies clear of the other bands, so it gets no split-off energy."]}, "run_times": {"this_property": ["r²SCAN single point, 2 runs (6 atoms): 2 s (64 k-points) and 5 s (338 k-points) on 4 vCPUs (AMD EPYC).", "r²SCAN single point with band energies, 2 runs (6 atoms, 169 k-points): 8 s (bands at 14 k-points) and 17 s (bands at 88 k-points) on 4 vCPUs (Intel Xeon).", "r²SCAN+SOC single point with band energies (6 atoms, 100 k-points, with a search for the band edges): 44 s on 16 vCPUs (AMD EPYC).", "Together these used 14 vCPU-minutes."]}}